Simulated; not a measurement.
{"formula": "BaPt4Ge12", "space_group": "Im-3", "property": "a calculation that gave no result", "of": {"calculation": "a search for hops in a learned potential", "settings": {"ion": "Ge", "by": "vacancy"}}, "method": {"name": "a search for hops in a learned potential, for the crystal as relaxed in r²SCAN", "program": "UPET 0.3.1, and the DFT code"}, "structure": {"cell": {"a": 8.717}, "sites": [["Ba", "2a", 0, 0, 0], ["Pt", "8c", 0.25, 0.25, 0.25], ["Ge", "24g", 0, 0.1518, 0.3566]], "relaxed_in": "r²SCAN", "starting_structure": "a calculated one from the Materials Project"}, "ground_state": {"method": "r²SCAN", "program": "dft", "energy_above_hull_meV_per_atom": 11, "magnetic_order": "none"}, "notes_on_the_results": {"notes": ["No barrier is given for Ge by vacancies, since the lowest path that was found between Ge's own sites needs a hop of 3.28 Å, while Pt's lie 2.52 Å from them, so that a cycle of jumps through those, which isn't tried, may be lower. So DFT had no sound path to calculate. The search ran in the learned potential PET-MAD, in a supercell of 68 atoms that repeats every 12.3 Å, with the crystal's lattice held. The vacancy and its saddles were then relaxed again in a cell of 272 atoms (17.4 Å), whose energies are given. Energies are counted from the vacancy's lowest form. The lowest hops are one of 2.50 Å along ⟨100⟩, with its saddle at 0.65 eV in the smaller cell; one of 3.28 Å, at 0.69 eV; one of 2.65 Å along ⟨100⟩, at 0.73 eV; one of 3.82 Å, at 1.13 eV. A saddle that is given only for the smaller cell couldn't be followed into the larger. Of 6 candidate hops, 4 were followed to a saddle. As the potential relaxes them, without DFT, the hops that it followed to a saddle cross the crystal in all three directions at 0.69 eV, which fails a check and may be far off. That figure doesn't count as a value. Every barrier, place, length and energy here, but the perfect crystal's, comes from structures that the learned potential relaxed and DFT didn't. Within one search, any second potential only recalculates the energies, with no atom moved, and its figures aren't given here."]}, "run_times": {"this_calculation": ["The learned potential PET-MAD, relaxations and nudged elastic bands for a vacancy's hops, then single points of the smaller cell in PET-OMat (67 atoms, at least 4 paths, minima and saddles relaxed again with 271 atoms): 6.3 min on 16 vCPUs (AMD EPYC)."]}}